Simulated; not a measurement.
{"material": "amorphous Hf₀.₇Y₀.₃O₁.₈₅ on 4H-SiC", "family": "amorphous insulators on GaN and silicon carbide", "design": {"channel": "4H-SiC", "host": "Hf", "guest": "Y", "share": 0.3, "nitrogen": 0}, "what": "one periodic stack of amorphous Hf₀.₇Y₀.₃O₁.₈₅ and 4H-SiC(0001), with two interfaces", "formula": "Hf23Y10C120H24O73Si120", "method": "Quenched from the melt with the learned potential PET-MAD, and partly relaxed in r²SCAN with the channel's inner planes held. The barriers use this stack's line-up, HSE06 edges for the channel, and dielectric-dependent PBE0 edges for the vibrating glass. The channel is two mirrored halves, whose backs are capped with hydrogen and face each other across a gap.", "check_against_measurements": {"summary": "Barriers for holes were compared with 18 photoemission values from three groups, mostly of simple oxides on GaN. A change of insulator within one group's values was 0.63 eV off, against 1.03 eV for predicting no change, but among the metal oxides alone it was hardly better than predicting no change. Barriers for electrons failed the same check (1.6 eV off, no better than no change), and oxynitrides, the interface's own dipole and the other properties are unchecked.", "properties": {"barrier for holes": {"bar": "missed, with an error in a change of 0.63 eV, where 0.5 was allowed and predicting no change gives 1.03", "least_change_taken_as_resolved": "0.65 eV"}}, "failed": {"barrier for electrons": "an error in a change of 1.63 eV, against a bar of 0.50 and 1.60 for predicting no change"}}, "known_limit": "Against 12 measured cases on GaN and SiC, ten of this method's conduction edges were within about 0.8 eV, as often high as low. MgO's was about 3 eV too low, and that of an oxide of Al and Ti 1.5 eV too high. So a change in the barrier for electrons between insulators was no better than predicting none.", "caveats": ["By our own rule, a cell is partly crystallised if its cations' strongest Bragg peak is over half a perfect crystal's. Glassy ones have 0.15 to 0.4 of it, and some lie between.", "The hybrid's gaps of these glasses can miss those of real films by about 2 eV either way. Silica's is 9.9 eV against a measured 8.9 (Afanas'ev and Stesmans, 2000), and MgO's barriers on GaN are 2.3 eV for holes and 0.1 for electrons, against a measured 1.2 and 2.8 (Supardan and colleagues, 2019)."], "against_photoemission": "This very pair wasn't compared. In the check's HfO₂ on 4H-SiC, the insulator's conduction edge over the channel's valence edge is 0.23 eV above one group's measured value, and the barrier for holes is 0.57 eV above one group's measured value. This design may miss by another amount.", "quench_ps": 13.8, "partly_crystallised": false, "strongest_bragg_peak_of_the_cations": 0.253, "barriers_ev": {"electrons": 0.851, "holes": 2.199}, "r2scan_gap_at_one_k_point_ev": 2.975, "largest_force_left_ev_angstrom": 0.072, "structure_from_learned_potential": {"lattice_angstrom": [[9.228, 5.328, 0.0], [-9.228, 5.328, 0.0], [0.0, 0.0, 44.293]], "sites_fractional": [["Si", 0.0006, 0.5031, 0.6192], ["Si", 0.1648, 0.8355, 0.619], ["Si", 0.9991, 0.0042, 0.6176], ["Si", 0.1625, 0.336, 0.6181], ["Si", 0.3322, 0.6712, 0.6189], ["Si", 0.3302, 0.1709, 0.6192], ["Si", 0.4932, 0.4984, 0.6198], ["Si", 0.6631, 0.8338, 0.6158], ["Si", 0.4978, 0.9996, 0.6201], ["Si", 0.6657, 0.3385, 0.6205], ["Si", 0.83, 0.6693, 0.6194], ["Si", 0.8322, 0.1706, 0.6189], ["C", 0.1654, 0.6687, 0.6046], ["C", 0.3326, 0.0031, 0.6057], ["C", 0.1654, 0.1703, 0.604], ["C", 0.3312, 0.5033, 0.605], ["C", 0.497, 0.8356, 0.6038], ["C", 0.4986, 0.3355, 0.605], ["C", 0.6623, 0.6645, 0.6044], ["C", 0.8313, 0.0031, 0.6039], ["C", 0.6632, 0.1688, 0.6061], ["C", 0.8335, 0.5033, 0.6057], ["C", 0.9976, 0.8345, 0.6048], ["C", 0.9976, 0.3365, 0.6041], ["Si", 0.1663, 0.6667, 0.562], ["Si", 0.3335, 0.0007, 0.5624], ["Si", 0.1667, 0.1674, 0.5617], ["Si", 0.3333, 0.5007, 0.5621], ["Si", 0.499, 0.8338, 0.5615], ["Si", 0.4999, 0.3337, 0.5623], ["Si", 0.6657, 0.6654, 0.5618], ["Si", 0.8332, 0.001, 0.5616], ["Si", 0.6656, 0.167, 0.5626], ["Si", 0.8334, 0.5005, 0.5624], ["Si", 0.9995, 0.8331, 0.562], ["Si", 0.9995, 0.334, 0.5618], ["C", 0.1667, 0.5, 0.5478], ["C", 0.3333, 0.8333, 0.5478], ["C", 0.1667, 1.0, 0.5478], ["C", 0.3333, 0.3333, 0.5478], ["C", 0.5, 0.6667, 0.5478], ["C", 0.5, 0.1667, 0.5478], ["C", 0.6667, 0.5, 0.5478], ["C", 0.8333, 0.8333, 0.5478], ["C", 0.6667, 1.0, 0.5478], ["C", 0.8333, 0.3333, 0.5478], ["C", 0.0, 0.6667, 0.5478], ["C", 0.0, 0.1667, 0.5478], ["Si", 0.1667, 0.5, 0.505], ["Si", 0.3333, 0.8333, 0.505], ["Si", 0.1667, 1.0, 0.505], ["Si", 0.3333, 0.3333, 0.505], ["Si", 0.5, 0.6667, 0.505], ["Si", 0.5, 0.1667, 0.505], ["Si", 0.6667, 0.5, 0.505], ["Si", 0.8333, 0.8333, 0.505], ["Si", 0.6667, 1.0, 0.505], ["Si", 0.8333, 0.3333, 0.505], ["Si", 0.0, 0.6667, 0.505], ["Si", 0.0, 0.1667, 0.505], ["C", 0.1667, 0.6667, 0.4908], ["C", 0.3333, 0.0, 0.4908], ["C", 0.1667, 0.1667, 0.4908], ["C", 0.3333, 0.5, 0.4908], ["C", 0.5, 0.8333, 0.4908], ["C", 0.5, 0.3333, 0.4908], ["C", 0.6667, 0.6667, 0.4908], ["C", 0.8333, 0.0, 0.4908], ["C", 0.6667, 0.1667, 0.4908], ["C", 0.8333, 0.5, 0.4908], ["C", 0.0, 0.8333, 0.4908], ["C", 0.0, 0.3333, 0.4908], ["Si", 0.1667, 0.6667, 0.4482], ["Si", 0.3333, 0.0, 0.4482], ["Si", 0.1667, 0.1667, 0.4482], ["Si", 0.3333, 0.5, 0.4482], ["Si", 0.5, 0.8333, 0.4482], ["Si", 0.5, 0.3333, 0.4482], ["Si", 0.6667, 0.6667, 0.4482], ["Si", 0.8333, 0.0, 0.4482], ["Si", 0.6667, 0.1667, 0.4482], ["Si", 0.8333, 0.5, 0.4482], ["Si", 0.0, 0.8333, 0.4482], ["Si", 0.0, 0.3333, 0.4482], ["C", 1.0, 0.5, 0.4341], ["C", 0.1667, 0.8333, 0.4341], ["C", 0.0, 0.0, 0.4341], ["C", 0.1667, 0.3333, 0.4341], ["C", 0.3333, 0.6667, 0.4341], ["C", 0.3333, 0.1667, 0.4341], ["C", 0.5, 0.5, 0.4341], ["C", 0.6667, 0.8333, 0.4341], ["C", 0.5, 1.0, 0.4341], ["C", 0.6667, 0.3333, 0.4341], ["C", 0.8333, 0.6667, 0.4341], ["C", 0.8333, 0.1667, 0.4341], ["Si", 1.0, 0.5, 0.3913], ["Si", 0.1667, 0.8333, 0.3913], ["Si", 0.0, 0.0, 0.3913], ["Si", 0.1667, 0.3333, 0.3913], ["Si", 0.3333, 0.6667, 0.3913], ["Si", 0.3333, 0.1667, 0.3913], ["Si", 0.5, 0.5, 0.3913], ["Si", 0.6667, 0.8333, 0.3913], ["Si", 0.5, 1.0, 0.3913], ["Si", 0.6667, 0.3333, 0.3913], ["Si", 0.8333, 0.6667, 0.3913], ["Si", 0.8333, 0.1667, 0.3913], ["C", 0.1667, 0.6667, 0.3771], ["C", 0.3333, 0.0, 0.3771], ["C", 0.1667, 0.1667, 0.3771], ["C", 0.3333, 0.5, 0.3771], ["C", 0.5, 0.8333, 0.3771], ["C", 0.5, 0.3333, 0.3771], ["C", 0.6667, 0.6667, 0.3771], ["C", 0.8333, 0.0, 0.3771], ["C", 0.6667, 0.1667, 0.3771], ["C", 0.8333, 0.5, 0.3771], ["C", 0.0, 0.8333, 0.3771], ["C", 0.0, 0.3333, 0.3771], ["H", 0.1667, 0.6667, 0.3529], ["H", 0.3333, 0.0, 0.3529], ["H", 0.1667, 0.1667, 0.3529], ["H", 0.3333, 0.5, 0.3529], ["H", 0.5, 0.8333, 0.3529], ["H", 0.5, 0.3333, 0.3529], ["H", 0.6667, 0.6667, 0.3529], ["H", 0.8333, 0.0, 0.3529], ["H", 0.6667, 0.1667, 0.3529], ["H", 0.8333, 0.5, 0.3529], ["H", 0.0, 0.8333, 0.3529], ["H", 0.0, 0.3333, 0.3529], ["Si", 0.0038, 0.5022, 0.0003], ["Si", 0.1703, 0.8367, 0.002], ["Si", 0.9995, 0.9986, 0.9989], ["Si", 0.1703, 0.3362, 0.0002], ["Si", 0.3378, 0.6691, 0.9991], ["Si", 0.3397, 0.167, 0.0006], ["Si", 0.5027, 0.4979, 0.9995], ["Si", 0.669, 0.8338, 0.9986], ["Si", 0.5027, 0.9997, 0.9994], ["Si", 0.6701, 0.3333, 0.9999], ["Si", 0.8375, 0.6687, 0.9989], ["Si", 0.8389, 0.1717, 0.9988], ["C", 0.1697, 0.6686, 0.0141], ["C", 0.3372, 0.0015, 0.0148], ["C", 0.1692, 0.1661, 0.013], ["C", 0.3376, 0.5013, 0.0138], ["C", 0.504, 0.8347, 0.0137], ["C", 0.5032, 0.3333, 0.0144], ["C", 0.6694, 0.6665, 0.013], ["C", 0.8353, 0.0016, 0.013], ["C", 0.6696, 0.1669, 0.0135], ["C", 0.8363, 0.5019, 0.0135], ["C", 0.0012, 0.8345, 0.0142], ["C", 0.0044, 0.3367, 0.0144], ["Si", 0.1672, 0.6667, 0.0569], ["Si", 0.3342, 0.0005, 0.0572], ["Si", 0.1668, 0.1663, 0.0564], ["Si", 0.3342, 0.5004, 0.0566], ["Si", 0.501, 0.8337, 0.0564], ["Si", 0.5004, 0.3333, 0.0569], ["Si", 0.667, 0.6666, 0.0563], ["Si", 0.8334, 0.0003, 0.0562], ["Si", 0.6672, 0.1665, 0.0564], ["Si", 0.8337, 0.5004, 0.0566], ["Si", 0.9996, 0.8335, 0.0569], ["Si", 0.0007, 0.334, 0.0568], ["C", 0.1667, 0.5, 0.0709], ["C", 0.3333, 0.8333, 0.0709], ["C", 0.1667, 1.0, 0.0709], ["C", 0.3333, 0.3333, 0.0709], ["C", 0.5, 0.6667, 0.0709], ["C", 0.5, 0.1667, 0.0709], ["C", 0.6667, 0.5, 0.0709], ["C", 0.8333, 0.8333, 0.0709], ["C", 0.6667, 1.0, 0.0709], ["C", 0.8333, 0.3333, 0.0709], ["C", 0.0, 0.6667, 0.0709], ["C", 0.0, 0.1667, 0.0709], ["Si", 0.1667, 0.5, 0.1137], ["Si", 0.3333, 0.8333, 0.1137], ["Si", 0.1667, 1.0, 0.1137], ["Si", 0.3333, 0.3333, 0.1137], ["Si", 0.5, 0.6667, 0.1137], ["Si", 0.5, 0.1667, 0.1137], ["Si", 0.6667, 0.5, 0.1137], ["Si", 0.8333, 0.8333, 0.1137], ["Si", 0.6667, 1.0, 0.1137], ["Si", 0.8333, 0.3333, 0.1137], ["Si", 0.0, 0.6667, 0.1137], ["Si", 0.0, 0.1667, 0.1137], ["C", 0.1667, 0.6667, 0.1279], ["C", 0.3333, 0.0, 0.1279], ["C", 0.1667, 0.1667, 0.1279], ["C", 0.3333, 0.5, 0.1279], ["C", 0.5, 0.8333, 0.1279], ["C", 0.5, 0.3333, 0.1279], ["C", 0.6667, 0.6667, 0.1279], ["C", 0.8333, 0.0, 0.1279], ["C", 0.6667, 0.1667, 0.1279], ["C", 0.8333, 0.5, 0.1279], ["C", 0.0, 0.8333, 0.1279], ["C", 0.0, 0.3333, 0.1279], ["Si", 0.1667, 0.6667, 0.1705], ["Si", 0.3333, 0.0, 0.1705], ["Si", 0.1667, 0.1667, 0.1705], ["Si", 0.3333, 0.5, 0.1705], ["Si", 0.5, 0.8333, 0.1705], ["Si", 0.5, 0.3333, 0.1705], ["Si", 0.6667, 0.6667, 0.1705], ["Si", 0.8333, 0.0, 0.1705], ["Si", 0.6667, 0.1667, 0.1705], ["Si", 0.8333, 0.5, 0.1705], ["Si", 0.0, 0.8333, 0.1705], ["Si", 0.0, 0.3333, 0.1705], ["C", 1.0, 0.5, 0.1846], ["C", 0.1667, 0.8333, 0.1846], ["C", 0.0, 0.0, 0.1846], ["C", 0.1667, 0.3333, 0.1846], ["C", 0.3333, 0.6667, 0.1846], ["C", 0.3333, 0.1667, 0.1846], ["C", 0.5, 0.5, 0.1846], ["C", 0.6667, 0.8333, 0.1846], ["C", 0.5, 1.0, 0.1846], ["C", 0.6667, 0.3333, 0.1846], ["C", 0.8333, 0.6667, 0.1846], ["C", 0.8333, 0.1667, 0.1846], ["Si", 1.0, 0.5, 0.2274], ["Si", 0.1667, 0.8333, 0.2274], ["Si", 0.0, 0.0, 0.2274], ["Si", 0.1667, 0.3333, 0.2274], ["Si", 0.3333, 0.6667, 0.2274], ["Si", 0.3333, 0.1667, 0.2274], ["Si", 0.5, 0.5, 0.2274], ["Si", 0.6667, 0.8333, 0.2274], ["Si", 0.5, 1.0, 0.2274], ["Si", 0.6667, 0.3333, 0.2274], ["Si", 0.8333, 0.6667, 0.2274], ["Si", 0.8333, 0.1667, 0.2274], ["C", 0.1667, 0.6667, 0.2416], ["C", 0.3333, 0.0, 0.2416], ["C", 0.1667, 0.1667, 0.2416], ["C", 0.3333, 0.5, 0.2416], ["C", 0.5, 0.8333, 0.2416], ["C", 0.5, 0.3333, 0.2416], ["C", 0.6667, 0.6667, 0.2416], ["C", 0.8333, 0.0, 0.2416], ["C", 0.6667, 0.1667, 0.2416], ["C", 0.8333, 0.5, 0.2416], ["C", 0.0, 0.8333, 0.2416], ["C", 0.0, 0.3333, 0.2416], ["H", 0.1667, 0.6667, 0.2658], ["H", 0.3333, 0.0, 0.2658], ["H", 0.1667, 0.1667, 0.2658], ["H", 0.3333, 0.5, 0.2658], ["H", 0.5, 0.8333, 0.2658], ["H", 0.5, 0.3333, 0.2658], ["H", 0.6667, 0.6667, 0.2658], ["H", 0.8333, 0.0, 0.2658], ["H", 0.6667, 0.1667, 0.2658], ["H", 0.8333, 0.5, 0.2658], ["H", 0.0, 0.8333, 0.2658], ["H", 0.0, 0.3333, 0.2658], ["O", 0.5061, 0.5951, 0.8333], ["Hf", 0.1665, 0.1666, 0.937], ["O", 0.5061, 0.9376, 0.7801], ["Hf", 0.3369, 0.9705, 0.9329], ["O", 0.0578, 0.5252, 0.7157], ["O", 0.5023, 0.4827, 0.962], ["O", 0.4207, 0.6938, 0.8834], ["Hf", 0.1747, 0.6888, 0.6855], ["O", 0.7486, 0.21, 0.7833], ["O", 0.164, 0.8404, 0.775], ["Y", 0.5016, 0.7098, 0.7921], ["O", 0.1947, 0.0239, 0.9123], ["O", 0.2969, 0.6584, 0.7695], ["O", 0.6778, 0.8279, 0.9617], ["O", 0.6254, 0.6482, 0.9081], ["O", 0.841, 0.1879, 0.6553], ["O", 0.4952, 0.0936, 0.8475], ["Hf", 0.8464, 0.5837, 0.8729], ["O", 0.4789, 0.4837, 0.6573], ["Hf", 0.3916, 0.2908, 0.7527], ["Hf", 0.8376, 0.8668, 0.6811], ["Hf", 0.6113, 0.7432, 0.8663], ["O", 0.6569, 0.8294, 0.6525], ["O", 0.5756, 0.3346, 0.7769], ["O", 0.6717, 0.361, 0.6573], ["Y", 0.9291, 0.1271, 0.8692], ["O", 0.1092, 0.1156, 0.8474], ["Y", 0.1833, 0.5949, 0.8747], ["Hf", 0.6094, 0.059, 0.8166], ["O", 0.9387, 0.8798, 0.7728], ["Hf", 0.6428, 0.4984, 0.6857], ["Hf", 0.5362, 0.347, 0.9326], ["O", 0.1575, 0.3397, 0.6548], ["O", 0.3443, 0.7116, 0.7122], ["O", 0.3407, 0.6694, 0.9631], ["Hf", 0.6621, 0.2398, 0.8757], ["Hf", 0.5822, 0.4664, 0.8167], ["O", 0.7558, 0.5345, 0.7262], ["O", 0.7221, 0.4023, 0.8415], ["O", 0.8563, 0.1955, 0.9628], ["O", 0.0809, 0.3641, 0.7799], ["O", 0.4821, 0.3187, 0.7073], ["O", 0.1731, 0.4687, 0.9118], ["O", 0.7853, 0.9135, 0.8903], ["O", 0.7742, 0.6824, 0.8458], ["O", 0.0036, 0.5078, 0.9624], ["Hf", 0.528, 0.8442, 0.6864], ["O", 0.0131, 0.5089, 0.6573], ["O", 0.1669, 0.8303, 0.6557], ["O", 0.6529, 0.8222, 0.7563], ["O", 0.9985, 0.9944, 0.9612], ["O", 0.3646, 0.0785, 0.7466], ["Hf", 0.1244, 0.9748, 0.7471], ["O", 0.6651, 0.3363, 0.9632], ["O", 0.6533, 0.6865, 0.7028], ["O", 0.1982, 0.1638, 0.7725], ["O", 0.0257, 0.1853, 0.9126], ["Y", 0.3046, 0.1451, 0.8697], ["O", 0.4852, 0.9933, 0.9629], ["O", 0.9245, 0.7441, 0.9054], ["Hf", 0.7959, 0.8114, 0.9287], ["O", 0.0114, 0.6202, 0.8437], ["Y", 0.3839, 0.0762, 0.694], ["O", 0.9422, 0.8571, 0.7171], ["O", 0.203, 0.1236, 0.7107], ["O", 0.1029, 0.3918, 0.8446], ["O", 0.6766, 0.4188, 0.8978], ["Y", 0.9382, 0.3903, 0.8155], ["Y", 0.9561, 0.7301, 0.8039], ["O", 0.413, 0.4493, 0.7844], ["O", 0.7855, 0.1869, 0.8424], ["O", 0.3239, 0.1798, 0.656], ["O", 0.6208, 0.8859, 0.8311], ["Hf", 0.2654, 0.3034, 0.6881], ["O", 0.8553, 0.6824, 0.9612], ["O", 0.1698, 0.3331, 0.963], ["O", 0.1721, 0.8433, 0.9645], ["O", 0.9154, 0.5274, 0.7809], ["O", 0.4946, 0.9846, 0.658], ["O", 0.3501, 0.3181, 0.9111], ["O", 0.8139, 0.6736, 0.6569], ["Hf", 0.0295, 0.6803, 0.9345], ["O", 0.4047, 0.3061, 0.836], ["O", 0.2034, 0.8538, 0.7142], ["O", 0.4877, 0.1499, 0.9072], ["Hf", 0.3333, 0.8527, 0.7504], ["O", 0.076, 0.2919, 0.7103], ["Y", 0.2097, 0.2996, 0.8135], ["Hf", 0.7604, 0.3893, 0.755], ["Hf", 0.9395, 0.3291, 0.6885], ["O", 0.2232, 0.7829, 0.9106], ["O", 0.7443, 0.9699, 0.7014], ["Hf", 0.9739, 0.3385, 0.93], ["O", 0.7875, 0.2712, 0.7212], ["O", 0.993, 0.0027, 0.6541], ["O", 0.8141, 0.2316, 0.8993], ["O", 0.3367, 0.6879, 0.6563], ["O", 0.3474, 0.1653, 0.9622], ["O", 0.7184, 0.6242, 0.7857], ["O", 0.3357, 0.4289, 0.7269], ["Hf", 0.1846, 0.4742, 0.7439], ["Hf", 0.7682, 0.7309, 0.7457], ["O", 0.5114, 0.979, 0.7178], ["Y", 0.3911, 0.5658, 0.9281], ["Y", 0.7066, 0.0486, 0.7445], ["O", 0.9673, 0.5208, 0.9032]]}, "structure_after_r2scan": {"lattice_angstrom": [[9.228, 5.328, 0.0], [-9.228, 5.328, 0.0], [0.0, 0.0, 44.293]], "sites_fractional": [["Si", 0.0, 0.5009, 0.619], ["Si", 0.1646, 0.8335, 0.6191], ["Si", 0.9986, 0.0022, 0.618], ["Si", 0.1625, 0.3343, 0.6183], ["Si", 0.3323, 0.6694, 0.6185], ["Si", 0.3298, 0.1686, 0.6192], ["Si", 0.4934, 0.4966, 0.6198], ["Si", 0.6633, 0.8321, 0.6159], ["Si", 0.4981, 0.9985, 0.6199], ["Si", 0.6658, 0.3365, 0.6203], ["Si", 0.8297, 0.6673, 0.6193], ["Si", 0.8317, 0.1684, 0.6188], ["C", 0.1651, 0.6671, 0.6046], ["C", 0.3323, 0.0014, 0.6058], ["C", 0.1649, 0.1685, 0.6043], ["C", 0.331, 0.5014, 0.6051], ["C", 0.4976, 0.8344, 0.6039], ["C", 0.4983, 0.3335, 0.6052], ["C", 0.6623, 0.6632, 0.6045], ["C", 0.8313, 0.0013, 0.6041], ["C", 0.6635, 0.1675, 0.606], ["C", 0.8333, 0.5018, 0.6057], ["C", 0.9977, 0.8332, 0.6051], ["C", 0.9976, 0.3346, 0.6042], ["Si", 0.1661, 0.6664, 0.562], ["Si", 0.3335, 0.0004, 0.5625], ["Si", 0.1664, 0.167, 0.5619], ["Si", 0.3332, 0.5003, 0.5622], ["Si", 0.4992, 0.8337, 0.5616], ["Si", 0.4998, 0.3333, 0.5624], ["Si", 0.6656, 0.6651, 0.5619], ["Si", 0.8332, 0.0007, 0.5617], ["Si", 0.6656, 0.1667, 0.5626], ["Si", 0.8334, 0.5004, 0.5624], ["Si", 0.9995, 0.8328, 0.5622], ["Si", 0.9996, 0.3336, 0.5618], ["C", 0.1667, 0.5, 0.5478], ["C", 0.3333, 0.8333, 0.5478], ["C", 0.1667, 1.0, 0.5478], ["C", 0.3333, 0.3333, 0.5478], ["C", 0.5, 0.6667, 0.5478], ["C", 0.5, 0.1667, 0.5478], ["C", 0.6667, 0.5, 0.5478], ["C", 0.8333, 0.8333, 0.5478], ["C", 0.6667, 1.0, 0.5478], ["C", 0.8333, 0.3333, 0.5478], ["C", 0.0, 0.6667, 0.5478], ["C", 0.0, 0.1667, 0.5478], ["Si", 0.1667, 0.5, 0.505], ["Si", 0.3333, 0.8333, 0.505], ["Si", 0.1667, 1.0, 0.505], ["Si", 0.3333, 0.3333, 0.505], ["Si", 0.5, 0.6667, 0.505], ["Si", 0.5, 0.1667, 0.505], ["Si", 0.6667, 0.5, 0.505], ["Si", 0.8333, 0.8333, 0.505], ["Si", 0.6667, 1.0, 0.505], ["Si", 0.8333, 0.3333, 0.505], ["Si", 0.0, 0.6667, 0.505], ["Si", 0.0, 0.1667, 0.505], ["C", 0.1667, 0.6667, 0.4908], ["C", 0.3333, 0.0, 0.4908], ["C", 0.1667, 0.1667, 0.4908], ["C", 0.3333, 0.5, 0.4908], ["C", 0.5, 0.8333, 0.4908], ["C", 0.5, 0.3333, 0.4908], ["C", 0.6667, 0.6667, 0.4908], ["C", 0.8333, 0.0, 0.4908], ["C", 0.6667, 0.1667, 0.4908], ["C", 0.8333, 0.5, 0.4908], ["C", 0.0, 0.8333, 0.4908], ["C", 0.0, 0.3333, 0.4908], ["Si", 0.1667, 0.6667, 0.4482], ["Si", 0.3333, 0.0, 0.4482], ["Si", 0.1667, 0.1667, 0.4482], ["Si", 0.3333, 0.5, 0.4482], ["Si", 0.5, 0.8333, 0.4482], ["Si", 0.5, 0.3333, 0.4482], ["Si", 0.6667, 0.6667, 0.4482], ["Si", 0.8333, 0.0, 0.4482], ["Si", 0.6667, 0.1667, 0.4482], ["Si", 0.8333, 0.5, 0.4482], ["Si", 0.0, 0.8333, 0.4482], ["Si", 0.0, 0.3333, 0.4482], ["C", 1.0, 0.5, 0.4341], ["C", 0.1667, 0.8333, 0.4341], ["C", 0.0, 0.0, 0.4341], ["C", 0.1667, 0.3333, 0.4341], ["C", 0.3333, 0.6667, 0.4341], ["C", 0.3333, 0.1667, 0.4341], ["C", 0.5, 0.5, 0.4341], ["C", 0.6667, 0.8333, 0.4341], ["C", 0.5, 1.0, 0.4341], ["C", 0.6667, 0.3333, 0.4341], ["C", 0.8333, 0.6667, 0.4341], ["C", 0.8333, 0.1667, 0.4341], ["Si", 1.0, 0.5, 0.3913], ["Si", 0.1667, 0.8333, 0.3913], ["Si", 0.0, 0.0, 0.3913], ["Si", 0.1667, 0.3333, 0.3913], ["Si", 0.3333, 0.6667, 0.3913], ["Si", 0.3333, 0.1667, 0.3913], ["Si", 0.5, 0.5, 0.3913], ["Si", 0.6667, 0.8333, 0.3913], ["Si", 0.5, 1.0, 0.3913], ["Si", 0.6667, 0.3333, 0.3913], ["Si", 0.8333, 0.6667, 0.3913], ["Si", 0.8333, 0.1667, 0.3913], ["C", 0.1667, 0.6667, 0.3771], ["C", 0.3333, 0.0, 0.3771], ["C", 0.1667, 0.1667, 0.3771], ["C", 0.3333, 0.5, 0.3771], ["C", 0.5, 0.8333, 0.3771], ["C", 0.5, 0.3333, 0.3771], ["C", 0.6667, 0.6667, 0.3771], ["C", 0.8333, 0.0, 0.3771], ["C", 0.6667, 0.1667, 0.3771], ["C", 0.8333, 0.5, 0.3771], ["C", 0.0, 0.8333, 0.3771], ["C", 0.0, 0.3333, 0.3771], ["H", 0.1667, 0.6667, 0.3529], ["H", 0.3333, 0.0, 0.3529], ["H", 0.1667, 0.1667, 0.3529], ["H", 0.3333, 0.5, 0.3529], ["H", 0.5, 0.8333, 0.3529], ["H", 0.5, 0.3333, 0.3529], ["H", 0.6667, 0.6667, 0.3529], ["H", 0.8333, 0.0, 0.3529], ["H", 0.6667, 0.1667, 0.3529], ["H", 0.8333, 0.5, 0.3529], ["H", 0.0, 0.8333, 0.3529], ["H", 0.0, 0.3333, 0.3529], ["Si", 0.0024, 0.4997, 0.0004], ["Si", 0.1685, 0.8338, 0.0021], ["Si", 0.9987, 0.9966, 0.9994], ["Si", 0.1694, 0.334, 0.0003], ["Si", 0.3364, 0.6668, 0.9992], ["Si", 0.3382, 0.1647, 0.0007], ["Si", 0.5014, 0.4955, 0.9997], ["Si", 0.6683, 0.8318, 0.9987], ["Si", 0.5014, 0.9974, 0.9995], ["Si", 0.6686, 0.3313, 0.9999], ["Si", 0.8364, 0.6667, 0.9992], ["Si", 0.8371, 0.1689, 0.9992], ["C", 0.1686, 0.6664, 0.0142], ["C", 0.3357, 0.9991, 0.0148], ["C", 0.1685, 0.1646, 0.0132], ["C", 0.3364, 0.4994, 0.0138], ["C", 0.5031, 0.8327, 0.0136], ["C", 0.5021, 0.3313, 0.0145], ["C", 0.6683, 0.6645, 0.013], ["C", 0.8343, 0.9997, 0.0132], ["C", 0.6683, 0.1651, 0.0135], ["C", 0.8351, 0.4997, 0.0135], ["C", 0.0004, 0.8325, 0.0144], ["C", 0.0034, 0.3346, 0.0143], ["Si", 0.167, 0.6663, 0.0568], ["Si", 0.3339, 0.0, 0.0571], ["Si", 0.1668, 0.1661, 0.0565], ["Si", 0.334, 0.5, 0.0565], ["Si", 0.5009, 0.8333, 0.0564], ["Si", 0.5002, 0.3329, 0.0569], ["Si", 0.6668, 0.6662, 0.0563], ["Si", 0.8331, 0.9999, 0.0563], ["Si", 0.6668, 0.166, 0.0564], ["Si", 0.8335, 0.5001, 0.0565], ["Si", 0.9995, 0.833, 0.0569], ["Si", 0.0006, 0.3337, 0.0568], ["C", 0.1667, 0.5, 0.0709], ["C", 0.3333, 0.8333, 0.0709], ["C", 0.1667, 1.0, 0.0709], ["C", 0.3333, 0.3333, 0.0709], ["C", 0.5, 0.6667, 0.0709], ["C", 0.5, 0.1667, 0.0709], ["C", 0.6667, 0.5, 0.0709], ["C", 0.8333, 0.8333, 0.0709], ["C", 0.6667, 1.0, 0.0709], ["C", 0.8333, 0.3333, 0.0709], ["C", 0.0, 0.6667, 0.0709], ["C", 0.0, 0.1667, 0.0709], ["Si", 0.1667, 0.5, 0.1137], ["Si", 0.3333, 0.8333, 0.1137], ["Si", 0.1667, 1.0, 0.1137], ["Si", 0.3333, 0.3333, 0.1137], ["Si", 0.5, 0.6667, 0.1137], ["Si", 0.5, 0.1667, 0.1137], ["Si", 0.6667, 0.5, 0.1137], ["Si", 0.8333, 0.8333, 0.1137], ["Si", 0.6667, 1.0, 0.1137], ["Si", 0.8333, 0.3333, 0.1137], ["Si", 0.0, 0.6667, 0.1137], ["Si", 0.0, 0.1667, 0.1137], ["C", 0.1667, 0.6667, 0.1279], ["C", 0.3333, 0.0, 0.1279], ["C", 0.1667, 0.1667, 0.1279], ["C", 0.3333, 0.5, 0.1279], ["C", 0.5, 0.8333, 0.1279], ["C", 0.5, 0.3333, 0.1279], ["C", 0.6667, 0.6667, 0.1279], ["C", 0.8333, 0.0, 0.1279], ["C", 0.6667, 0.1667, 0.1279], ["C", 0.8333, 0.5, 0.1279], ["C", 0.0, 0.8333, 0.1279], ["C", 0.0, 0.3333, 0.1279], ["Si", 0.1667, 0.6667, 0.1705], ["Si", 0.3333, 0.0, 0.1705], ["Si", 0.1667, 0.1667, 0.1705], ["Si", 0.3333, 0.5, 0.1705], ["Si", 0.5, 0.8333, 0.1705], ["Si", 0.5, 0.3333, 0.1705], ["Si", 0.6667, 0.6667, 0.1705], ["Si", 0.8333, 0.0, 0.1705], ["Si", 0.6667, 0.1667, 0.1705], ["Si", 0.8333, 0.5, 0.1705], ["Si", 0.0, 0.8333, 0.1705], ["Si", 0.0, 0.3333, 0.1705], ["C", 1.0, 0.5, 0.1846], ["C", 0.1667, 0.8333, 0.1846], ["C", 0.0, 0.0, 0.1846], ["C", 0.1667, 0.3333, 0.1846], ["C", 0.3333, 0.6667, 0.1846], ["C", 0.3333, 0.1667, 0.1846], ["C", 0.5, 0.5, 0.1846], ["C", 0.6667, 0.8333, 0.1846], ["C", 0.5, 1.0, 0.1846], ["C", 0.6667, 0.3333, 0.1846], ["C", 0.8333, 0.6667, 0.1846], ["C", 0.8333, 0.1667, 0.1846], ["Si", 1.0, 0.5, 0.2274], ["Si", 0.1667, 0.8333, 0.2274], ["Si", 0.0, 0.0, 0.2274], ["Si", 0.1667, 0.3333, 0.2274], ["Si", 0.3333, 0.6667, 0.2274], ["Si", 0.3333, 0.1667, 0.2274], ["Si", 0.5, 0.5, 0.2274], ["Si", 0.6667, 0.8333, 0.2274], ["Si", 0.5, 1.0, 0.2274], ["Si", 0.6667, 0.3333, 0.2274], ["Si", 0.8333, 0.6667, 0.2274], ["Si", 0.8333, 0.1667, 0.2274], ["C", 0.1667, 0.6667, 0.2416], ["C", 0.3333, 0.0, 0.2416], ["C", 0.1667, 0.1667, 0.2416], ["C", 0.3333, 0.5, 0.2416], ["C", 0.5, 0.8333, 0.2416], ["C", 0.5, 0.3333, 0.2416], ["C", 0.6667, 0.6667, 0.2416], ["C", 0.8333, 0.0, 0.2416], ["C", 0.6667, 0.1667, 0.2416], ["C", 0.8333, 0.5, 0.2416], ["C", 0.0, 0.8333, 0.2416], ["C", 0.0, 0.3333, 0.2416], ["H", 0.1667, 0.6667, 0.2658], ["H", 0.3333, 0.0, 0.2658], ["H", 0.1667, 0.1667, 0.2658], ["H", 0.3333, 0.5, 0.2658], ["H", 0.5, 0.8333, 0.2658], ["H", 0.5, 0.3333, 0.2658], ["H", 0.6667, 0.6667, 0.2658], ["H", 0.8333, 0.0, 0.2658], ["H", 0.6667, 0.1667, 0.2658], ["H", 0.8333, 0.5, 0.2658], ["H", 0.0, 0.8333, 0.2658], ["H", 0.0, 0.3333, 0.2658], ["O", 0.489, 0.5775, 0.8332], ["Hf", 0.1625, 0.1601, 0.9373], ["O", 0.5004, 0.9226, 0.7797], ["Hf", 0.3332, 0.9619, 0.9332], ["O", 0.058, 0.5157, 0.7154], ["O", 0.4983, 0.4773, 0.9623], ["O", 0.4118, 0.6806, 0.884], ["Hf", 0.1732, 0.681, 0.6849], ["O", 0.7415, 0.1958, 0.7839], ["O", 0.1624, 0.8271, 0.7747], ["Y", 0.4951, 0.6961, 0.7916], ["O", 0.1897, 0.0155, 0.9129], ["O", 0.2915, 0.6439, 0.7686], ["O", 0.6771, 0.8248, 0.9618], ["O", 0.6163, 0.6352, 0.9091], ["O", 0.8384, 0.1815, 0.6554], ["O", 0.4851, 0.0759, 0.848], ["Hf", 0.841, 0.5711, 0.8732], ["O", 0.4803, 0.481, 0.6575], ["Hf", 0.3884, 0.2785, 0.7527], ["Hf", 0.8364, 0.8596, 0.6812], ["Hf", 0.5995, 0.7267, 0.8661], ["O", 0.6576, 0.8258, 0.6527], ["O", 0.5723, 0.323, 0.777], ["O", 0.6721, 0.3561, 0.6573], ["Y", 0.9269, 0.1179, 0.8695], ["O", 0.1081, 0.1079, 0.8479], ["Y", 0.1762, 0.584, 0.8749], ["Hf", 0.599, 0.0419, 0.817], ["O", 0.9391, 0.8676, 0.7734], ["Hf", 0.6415, 0.4909, 0.6855], ["Hf", 0.5316, 0.3412, 0.9327], ["O", 0.1567, 0.3362, 0.6552], ["O", 0.3443, 0.7066, 0.7115], ["O", 0.3372, 0.6651, 0.9631], ["Hf", 0.6548, 0.2258, 0.8756], ["Hf", 0.5802, 0.4586, 0.8172], ["O", 0.7556, 0.5248, 0.7263], ["O", 0.7243, 0.388, 0.8415], ["O", 0.8528, 0.1902, 0.9631], ["O", 0.077, 0.3492, 0.7805], ["O", 0.48, 0.3111, 0.7073], ["O", 0.1649, 0.4568, 0.9117], ["O", 0.7761, 0.9, 0.8894], ["O", 0.7476, 0.6531, 0.847], ["O", 0.0016, 0.5035, 0.9625], ["Hf", 0.5273, 0.8413, 0.6857], ["O", 0.0117, 0.5037, 0.6571], ["O", 0.1682, 0.8269, 0.6559], ["O", 0.654, 0.8122, 0.7571], ["O", 0.999, 0.9921, 0.9619], ["O", 0.3621, 0.067, 0.7467], ["Hf", 0.1231, 0.965, 0.7474], ["O", 0.6622, 0.3337, 0.9631], ["O", 0.6545, 0.6787, 0.7034], ["O", 0.197, 0.1525, 0.7735], ["O", 0.0168, 0.1739, 0.9133], ["Y", 0.3005, 0.1335, 0.8702], ["O", 0.4834, 0.9902, 0.963], ["O", 0.9168, 0.7334, 0.9051], ["Hf", 0.787, 0.8006, 0.9283], ["O", 0.0086, 0.6145, 0.8441], ["Y", 0.3794, 0.0664, 0.6936], ["O", 0.9413, 0.852, 0.7175], ["O", 0.2034, 0.1166, 0.7117], ["O", 0.0917, 0.3748, 0.8455], ["O", 0.6711, 0.4065, 0.8974], ["Y", 0.9276, 0.3701, 0.8158], ["Y", 0.9604, 0.715, 0.8027], ["O", 0.4129, 0.4379, 0.7846], ["O", 0.7748, 0.1646, 0.8427], ["O", 0.3218, 0.1745, 0.6562], ["O", 0.6049, 0.8662, 0.8312], ["Hf", 0.2615, 0.2935, 0.6881], ["O", 0.853, 0.6787, 0.9614], ["O", 0.1696, 0.3295, 0.963], ["O", 0.1683, 0.8376, 0.9645], ["O", 0.9151, 0.511, 0.7808], ["O", 0.4949, 0.9831, 0.6578], ["O", 0.3452, 0.3112, 0.9115], ["O", 0.8133, 0.6692, 0.657], ["Hf", 0.0249, 0.6742, 0.9347], ["O", 0.4068, 0.2952, 0.8368], ["O", 0.2001, 0.8439, 0.7142], ["O", 0.4821, 0.1412, 0.9073], ["Hf", 0.3308, 0.8404, 0.7496], ["O", 0.0695, 0.2781, 0.7103], ["Y", 0.211, 0.2923, 0.8143], ["Hf", 0.7561, 0.3776, 0.755], ["Hf", 0.9372, 0.3216, 0.6882], ["O", 0.2181, 0.7739, 0.9107], ["O", 0.7411, 0.961, 0.7019], ["Hf", 0.9666, 0.33, 0.9302], ["O", 0.7869, 0.2619, 0.7217], ["O", 0.9912, 0.9993, 0.6546], ["O", 0.8088, 0.2232, 0.8991], ["O", 0.3369, 0.6854, 0.6559], ["O", 0.3448, 0.1608, 0.9623], ["O", 0.7208, 0.6118, 0.7859], ["O", 0.3294, 0.4163, 0.7276], ["Hf", 0.1757, 0.4572, 0.744], ["Hf", 0.7685, 0.721, 0.7459], ["O", 0.5094, 0.972, 0.7179], ["Y", 0.3818, 0.5545, 0.9289], ["Y", 0.703, 0.0375, 0.7449], ["O", 0.9617, 0.5124, 0.9036]]}, "definitions": "The barrier for holes is the channel's valence edge less the insulator's, and that for electrons is the insulator's conduction edge less the channel's. By our own rule, the glass's valence edge passes over one filled level for every 20 anions, which in oxides usually puts it 0.2 to 0.7 eV under the highest, and with nitrogen can put it further. Its conduction edge passes over up to as many empty levels that are spread over fewer than ten atoms.", "run_times": ["r²SCAN and HSE06 on the channel's crystal (8 atoms): 8 s on 16 vCPUs (Intel Xeon).", "melt, quench and vibrations of the glass with PET-MAD, 6 runs (97 atoms): 1,533 to 2,542 s each on 4 vCPUs (AMD EPYC).", "r²SCAN relaxation of the glass in the DFT code, 6 runs (97 atoms): 140 to 791 s each on 16 vCPUs (AMD EPYC, Intel Xeon).", "levels of the glass in the DFT code, once with HSE06 and twice with dielectric-dependent PBE0, 6 runs (97 atoms): 467 to 721 s each on 16 vCPUs (AMD EPYC, Intel Xeon).", "melt and quench of the insulator on the channel with PET-MAD, 10 runs (274 atoms): 787 to 1,891 s each on 16 vCPUs (AMD EPYC, Intel Xeon).", "r²SCAN relaxation of the stack in the DFT code, 10 runs (370 atoms): 219 to 894 s each on 16 vCPUs (AMD EPYC, Intel Xeon)."]}